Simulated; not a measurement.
{"subject": "Diffusion of one Ga adatom on bare monoclinic ZrO₂(-111)", "series": ["Adatoms on bare monoclinic ZrO₂(-111), in which the adatom changes", "Ga adatoms on bare faces of compounds and semiconductors, in which the substrate changes"], "substrate": "The cell has Zr₃₆O₇₂ and one adatom, in 11.97 × 12.18 Å at 114°, and is 24.3 Å high. The slab was cut from the bulk crystal, with 3 trilayers, of which the lowest is held. Its back is bare. Its lattice constants are r²SCAN+rVV10's. The clean slab was relaxed in each semilocal method, also from one random shake, which found nothing lower by over 0.02 eV.", "method": {"r²SCAN+rVV10": "Plane-wave PAW in the DFT code, with a cutoff of 570 eV (the middle of a smooth one), 2 × 2 k-points centred on Γ, Gaussian smearing of 0.01 eV extrapolated to zero, and a dipole correction. Spin is collinear, with a free moment. Each site and saddle is converged to 0.03 eV/Å on DFT's own forces, and each saddle's DFT curvature along its path is negative or nearly zero, unless a doubt says otherwise. Forces had an SCF tolerance of 1e-6 eV an atom, which is looser than the default. Each energy had the default, and the program's search for lower electronic states.", "rev-vdW-DF2": "Converged in the same way in the same cell, with a cutoff of 510 eV. Its points began at r²SCAN+rVV10's, and it had no search of its own for other sites or paths.", "PBEsol": "Converged in the same way in the same cell, with a cutoff of 510 eV. Its points began at r²SCAN+rVV10's, and it had no search of its own for other sites or paths.", "HSE06+D3(BJ)": "Single points on r²SCAN+rVV10's structures, at 510 eV, with the search for lower electronic states. D3 has its published weights, under which its coefficients can jump along a path, so the barriers are HSE06's without it. Only each route's highest saddle was repeated.", "search": "The learned potential PET-MAD-S v1.6.0, corrected to this case's 296 r²SCAN+rVV10 points, proposed the structures. From 30 unlike places it found 10 sites and traced 27 paths between sites. Exchange with the surface's atoms isn't covered. Every energy here is DFT's, but which sites a saddle joins, and the stability of each point in other directions, rest on that corrected potential. Routes that stop at a minimum beneath the surface weren't sought.", "left_out": "The energies have no zero-point or thermal part, and no spin–orbit coupling. The cell is neutral, and the surface has no defects but those named."}, "known_errors": ["Against 87 measured barriers on flat faces, mostly of metals, r²SCAN+rVV10's median error is 26% (0.08 eV), more often too high than too low, which misses our mark of 20%. Between cases that share an adatom or a substrate and differ by over 0.1 eV, it has the right order in 169 of 186 pairs, with a mean error of 47% of the mean difference. The measurements have errors too, and those of different laboratories sometimes differ severalfold. Only 9 of them aren't on metals (Ge(001), Si(001), TiO2(110), graphene), and there the median error is 31% (0.09 eV), or 26% in PBEsol.", "Against 26 measured adsorption energies of metal atoms, nearly all on metals, r²SCAN+rVV10's median error is 26% (0.53 eV; always guessing the measured median gives 15%), and it binds too strongly in 21. That misses our mark of 10%.", "A harder search from other starts, begun on another potential, was made for 19 random cases of this sort (4 slower ones, on the less symmetric faces above all, had not ended, and may do worse). It changed 1 of 18 barriers by over 0.03 eV (+0.12 eV), and 3 more had a value in only one of the searches. Rearranged structures are only met by chance, and it met one over 0.1 eV below the usual search's lowest in 4 of those cases. In one its lowest site was 0.1 eV (3%) lower.", "Thicker or wider slabs of this sort weren't tried with an adatom."], "meanings": "An adsorption energy is from the clean slab and the free atom, and is negative where the atom binds. A barrier for hopping is the highest saddle on the lowest route that was found from the adatom's lowest site to a copy of it, less that site's energy. A structure counts as rearranged, and not as a site, if an atom of the slab has left its place, or if the adatom lies over 2 Å below where it would touch the slab from above (by covalent radii).", "doubts": ["Some of these results are doubtful; see the notes after them."], "energies_eV": {"barrier for hopping, in the easiest direction": {"r²SCAN+rVV10": 0.461, "rev-vdW-DF2": 0.388, "PBEsol": 0.473, "HSE06": 0.366}, "barrier for hopping, in any other direction": {"r²SCAN+rVV10": 0.602, "rev-vdW-DF2": 0.476, "PBEsol": 0.598, "HSE06": 0.443}, "adsorption energy": {"r²SCAN+rVV10": -1.828, "rev-vdW-DF2": -1.603, "PBEsol": -1.79, "HSE06+D3(BJ)": -1.703}}, "agreement_between_methods": ["The barrier for hopping spans 0.107 eV among these 4 methods, or 25% of their mean size.", "The adsorption energy spans 0.225 eV among these 4 methods, or 13% of their mean size.", "They agree on the sign of each energy that more than one of them gives."], "rates_per_second": {"about": "At 25, 100, 250 and 400 °C, for crossing one copy of that saddle from the site that its barrier counts from, by transition-state theory with no tunnelling or recrossing. Every method takes r²SCAN+rVV10's prefactors, which treat the adatom alone, on a held slab, as a quantum harmonic oscillator. The prefactors haven't been checked against measurements, and an error of 0.1 eV in a barrier changes a rate 49-fold at 25 °C and 5.6-fold at 400 °C.", "hopping, in the easiest direction": {"prefactor": "3.7e12, 3.6e12, 3.6e12, 3.6e12 (from vibrations of 2.6, 3.2 and 5.0 THz at the site, and 2.8 and 4.3 THz across the saddle)", "r²SCAN+rVV10": "5.9e4, 2.2e6, 1.3e8, 1.3e9", "rev-vdW-DF2": "1.0e6, 2.1e7, 6.6e8, 4.5e9", "PBEsol": "3.7e4, 1.5e6, 1.0e8, 1.0e9", "HSE06": "2.4e6, 4.1e7, 1.1e9, 6.6e9", "fastest_over_slowest": "64, 28, 11, 6.3"}, "hopping, in any other direction": {"prefactor": "7.1e12, 7.0e12, 6.9e12, 6.9e12 (from vibrations of 2.6, 3.2 and 5.0 THz at the site, and 1.9 and 3.3 THz across the saddle)", "r²SCAN+rVV10": "4.7e2, 5.2e4, 1.1e7, 2.1e8", "rev-vdW-DF2": "6.4e4, 2.6e6, 1.8e8, 1.9e9", "PBEsol": "5.5e2, 5.9e4, 1.2e7, 2.3e8", "HSE06": "2.3e5, 7.3e6, 3.7e8, 3.3e9", "fastest_over_slowest": "4.9e2, 1.4e2, 34, 16"}}, "routes_in_r²SCAN+rVV10": {"barrier for hopping, in the easiest direction": "On the corrected potential the route has 5 moves, of 1.7, 0.6, 0.4, 3.0 and 3.6 Å, and advances by (0.7, 7.4) Å.", "barrier for hopping, in any other direction": "On the corrected potential the route has 7 moves, of 1.7, 0.6, 0.4, 3.0, 2.1, 2.1 and 1.7 Å, and advances by (6.3, 3.7) Å."}, "sites_and_saddles_in_r²SCAN+rVV10": {"lowest site": {"nearest_neighbours_A": "1 O at 2.03, 1 O at 2.32, 2 Zr at 3.02, 1 O at 3.16, 1 O at 3.36, 1 Zr at 3.40", "height_over_the_clean_slab's_outermost_atom_A": 0.87, "most_displaced_atom_of_the_slab": "O, by 0.28 Å", "adatom's_Bader_charge_e": 0.3, "adatom's_Hirshfeld_moment_muB": 0.33, "cell's_moment_muB": 1.0, "highest_filled_and_lowest_empty_level_at_the_sampled_k_points_from_the_vacuum_eV": {"r²SCAN+rVV10": [-4.06, -3.08], "HSE06+D3(BJ)": [-4.16, -2.76]}, "atoms_around_the_adatom_A": "Ga 0.00 0.00 0.00; O 0.13 1.84 -0.84; O -0.02 -0.40 -2.28; Zr 1.36 1.20 -2.41; Zr -2.03 -1.03 -1.99; O -2.60 1.10 -1.42; O -0.72 -2.76 -1.78; Zr 1.20 -2.24 -2.26; O 3.17 1.17 -1.35; Zr -1.37 2.93 -1.81; O 2.43 -0.67 -3.02; O -0.37 2.27 -3.38"}, "saddle of the hop in the easiest direction": {"energy_over_the_lowest_site_eV": 0.461, "nearest_neighbours_A": "1 O at 2.13, 1 O at 2.89, 1 Zr at 2.92, 1 Zr at 3.19", "height_over_the_clean_slab's_outermost_atom_A": 1.14, "most_displaced_atom_of_the_slab": "O, by 0.15 Å", "adatom's_Bader_charge_e": 0.24, "adatom's_Hirshfeld_moment_muB": 0.45, "cell's_moment_muB": 1.0, "highest_filled_and_lowest_empty_level_at_the_sampled_k_points_from_the_vacuum_eV": {"r²SCAN+rVV10": [-4.37, -3.05], "HSE06+D3(BJ)": [-4.5, -2.77]}, "adatom's_rough_share_of_the_motion_along_the_path": 0.95, "atoms_around_the_adatom_A": "Ga 0.00 0.00 0.00; O -0.56 -0.55 -1.98; O 0.21 1.77 -2.28; Zr 1.46 -0.03 -2.53; Zr -1.85 1.25 -2.28; O -0.34 -3.10 -1.12; O -3.02 -0.35 -1.63; Zr -1.90 -2.26 -2.05; O 3.36 -0.45 -1.74; O 1.80 -2.03 -3.07"}, "saddle of the hop in another direction": {"energy_over_the_lowest_site_eV": 0.602, "nearest_neighbours_A": "1 O at 2.45, 1 O at 2.86, 1 Zr at 2.99, 1 O at 3.24, 1 O at 3.26, 1 Zr at 3.39", "height_over_the_clean_slab's_outermost_atom_A": 1.24, "most_displaced_atom_of_the_slab": "O, by 0.28 Å", "adatom's_Bader_charge_e": 0.23, "adatom's_Hirshfeld_moment_muB": 0.51, "cell's_moment_muB": 1.0, "highest_filled_and_lowest_empty_level_at_the_sampled_k_points_from_the_vacuum_eV": {"r²SCAN+rVV10": [-4.06, -2.77], "HSE06+D3(BJ)": [-4.19, -2.42]}, "adatom's_rough_share_of_the_motion_along_the_path": 0.92, "atoms_around_the_adatom_A": "Ga 0.00 0.00 0.00; O 1.50 0.91 -1.71; O -2.01 -1.62 -1.22; Zr -0.42 1.38 -2.61; O 0.04 -0.63 -3.18; O 0.88 -2.65 -1.68; Zr 2.11 -1.12 -2.40; O -2.42 0.82 -2.42; Zr -0.99 -2.57 -2.68"}, "other site 1": {"energy_over_the_lowest_site_eV": 0.048, "nearest_neighbours_A": "1 O at 2.04, 1 O at 2.33, 1 Zr at 3.02, 1 Zr at 3.06", "height_over_the_clean_slab's_outermost_atom_A": 1.07, "most_displaced_atom_of_the_slab": "O, by 0.16 Å", "adatom's_Bader_charge_e": 0.28, "adatom's_Hirshfeld_moment_muB": 0.4, "cell's_moment_muB": 1.0, "highest_filled_and_lowest_empty_level_at_the_sampled_k_points_from_the_vacuum_eV": {"r²SCAN+rVV10": [-3.91, -2.93]}, "atoms_around_the_adatom_A": "Ga 0.00 0.00 0.00; O -0.46 -1.70 -1.04; O -0.80 0.75 -2.06; Zr 1.22 1.32 -2.43; Zr -2.14 -0.90 -2.00; O 1.61 -0.68 -3.01; Zr 0.61 -2.61 -2.54; O 3.18 0.92 -1.69; O -3.22 1.02 -1.55; O 0.03 3.11 -2.17; O 2.45 -2.69 -1.51; Zr -2.00 2.56 -2.23; O -1.14 -1.69 -3.54"}, "other site 2": {"energy_over_the_lowest_site_eV": 0.063, "nearest_neighbours_A": "1 O at 2.03, 1 O at 2.42, 1 Zr at 2.91", "height_over_the_clean_slab's_outermost_atom_A": 1.4, "most_displaced_atom_of_the_slab": "Zr, by 0.14 Å", "adatom's_Bader_charge_e": 0.37, "adatom's_Hirshfeld_moment_muB": 0.34, "cell's_moment_muB": 1.0, "highest_filled_and_lowest_empty_level_at_the_sampled_k_points_from_the_vacuum_eV": {"r²SCAN+rVV10": [-3.98, -2.97]}, "atoms_around_the_adatom_A": "Ga 0.00 0.00 0.00; O 1.33 0.68 -1.37; O -1.39 -0.33 -1.96; Zr -0.24 1.77 -2.30; O 1.22 -1.76 -2.55; Zr -0.82 -2.34 -2.55; Zr 2.43 -0.10 -2.87; O 0.75 0.84 -3.88"}, "other site 3": {"energy_over_the_lowest_site_eV": 0.094, "nearest_neighbours_A": "1 O at 2.12, 1 O at 2.16, 1 Zr at 2.97, 1 O at 3.06, 1 Zr at 3.16", "height_over_the_clean_slab's_outermost_atom_A": 1.09, "most_displaced_atom_of_the_slab": "O, by 0.95 Å, with its neighbours 1 Zr at 2.05, 1 Ga at 2.12, 1 Zr at 2.13 Å", "adatom's_Bader_charge_e": 0.39, "adatom's_Hirshfeld_moment_muB": 0.43, "cell's_moment_muB": 1.0, "highest_filled_and_lowest_empty_level_at_the_sampled_k_points_from_the_vacuum_eV": {"r²SCAN+rVV10": [-3.86, -3.03]}, "atoms_around_the_adatom_A": "Ga 0.00 0.00 0.00; O -1.39 1.14 -1.13; O 1.43 1.22 -1.07; Zr -0.38 -1.96 -2.19; O 1.60 -1.17 -2.33; Zr 0.06 2.43 -2.02; Zr 2.72 0.55 -2.54; O -2.36 -1.13 -2.86; Zr -2.97 0.88 -2.41; O 1.07 1.58 -3.58; O -1.68 -3.41 -1.48; O 0.86 -3.57 -1.99"}}, "clean_surface": {"band_edges_on_a_Γ_centred_2x2_mesh_from_the_vacuum_eV": {"r²SCAN+rVV10": [-6.85, -2.73], "HSE06+D3(BJ)": [-7.54, -2.34]}, "the_same_at_the_k_points_of_the_adatom's_runs,_which_can_miss_the_edges": {"r²SCAN+rVV10": [-6.85, -2.73], "HSE06+D3(BJ)": [-7.54, -2.34]}}, "free_atom": {"moment_muB": {"r²SCAN+rVV10": 1.0, "rev-vdW-DF2": 1.0, "PBEsol": 1.0, "HSE06+D3(BJ)": 1.0}}, "notes_on_the_results": {"doubts": ["The search in r²SCAN+rVV10 ended with a site or path that DFT hadn't converged and that might change a barrier.", "In r²SCAN+rVV10 the routes are those of an earlier round of the search. The last round's corrected potential lost one of them, or put its site or top at a point that DFT hadn't converged, within 0.1 eV."]}, "run_times": ["r²SCAN+rVV10 relaxation of a clean slab (108 atoms): 218 s on 16 vCPUs (AMD EPYC).", "search for sites and paths on the learned potential PET-MAD-S v1.6.0 (109 atoms): 1,890 s on 16 vCPUs (AMD EPYC).", "r²SCAN+rVV10 single points that steer the search in the DFT code, 28 runs (109 atoms): 69 to 963 s each on 16 vCPUs (AMD EPYC, AMD EPYC 9755, Intel Xeon, Intel Xeon 6975P-C).", "search for sites and paths on the learned potential PET-MAD-S v1.6.0, corrected to the DFT points so far, 12 runs (109 atoms): 3,413 to 13,830 s each on 16 vCPUs (AMD EPYC, Intel Xeon).", "r²SCAN+rVV10 points that settle a minimum, and its search for lower states, in the DFT code, 2 runs (109 atoms): 1,028 to 1,378 s each on 16 vCPUs (Intel Xeon).", "r²SCAN+rVV10 points that settle a saddle, and its search for lower states, in the DFT code, 9 runs (109 atoms): 958 to 5,524 s each on 16 vCPUs (AMD EPYC, Intel Xeon).", "r²SCAN+rVV10 single points that steer the search in the DFT code, 12 runs (109 atoms): 10 to 20 s each on one H100.", "r²SCAN+rVV10 points that settle a minimum, and its search for lower states, in the DFT code, 5 runs (109 atoms): 99 to 181 s each on one H100.", "r²SCAN+rVV10 points that settle a saddle, and its search for lower states, in the DFT code, 13 runs (109 atoms): 47 to 114 s each on one H100.", "r²SCAN+rVV10 single point of a clean slab, with the search for lower states, in the DFT code (108 atoms): 150 s on 16 vCPUs (AMD EPYC).", "r²SCAN+rVV10 states of a free atom in the DFT code (1 atoms): 394 s on 8 vCPUs (Intel Xeon).", "r²SCAN+rVV10 single point of a clean slab, for its band edges, in the DFT code (108 atoms): 8 s on one H200.", "r²SCAN+rVV10 single points for the adatom's vibrations in the DFT code, 3 runs (109 atoms): 31 to 38 s each on one H100.", "rev-vdW-DF2 relaxation of a clean slab, 2 runs (108 atoms): 67 to 206 s each on 16 vCPUs (AMD EPYC).", "rev-vdW-DF2 single point of a clean slab, with the search for lower states, in the DFT code (108 atoms): 173 s on 16 vCPUs (AMD EPYC).", "rev-vdW-DF2 states of a free atom in the DFT code (1 atoms): 200 s on 8 vCPUs (AMD EPYC).", "rev-vdW-DF2 points that settle a minimum, and its search for lower states, in the DFT code, 3 runs (109 atoms): 49 to 63 s each on one H100.", "rev-vdW-DF2 points that settle a saddle, and its search for lower states, in the DFT code, 2 runs (109 atoms): 53 to 56 s each on one H100.", "PBEsol relaxation of a clean slab, 2 runs (108 atoms): 64 to 181 s each on 16 vCPUs (AMD EPYC).", "PBEsol single point of a clean slab, with the search for lower states, in the DFT code (108 atoms): 227 s on 16 vCPUs (Intel Xeon).", "PBEsol states of a free atom in the DFT code (1 atoms): 43 s on 8 vCPUs (AMD EPYC).", "PBEsol points that settle a minimum, and its search for lower states, in the DFT code, 3 runs (109 atoms): 34 to 58 s each on one H100.", "PBEsol points that settle a saddle, and its search for lower states, in the DFT code, 2 runs (109 atoms): 41 to 51 s each on one H100.", "HSE06+D3(BJ) single point of a clean slab, with the search for lower states, in the DFT code (108 atoms): 49 s on one H200.", "HSE06+D3(BJ) states of a free atom in the DFT code (1 atoms): 113 s on 8 vCPUs (AMD EPYC).", "HSE06+D3(BJ) single point of a clean slab, for its band edges, in the DFT code (108 atoms): 12 s on one H200.", "HSE06+D3(BJ) single points, with the search for lower states, in the DFT code (109 atoms): 155 s on one H100."]}